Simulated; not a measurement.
{"formula": "MoSeS", "space_group": "P-6m2", "property": "point defect", "of": {"defect": "interstitial Se"}, "method": {"name": "r²SCAN+rVV10 supercell at one k-point, searched from several starting structures in PBEsol, corrected for its size, and set against HSE06's band edges", "program": "VASP 6.6.1, with our DFT code for the band edges and the permittivity, and pydefect 0.10.1 for the correction", "known_error": "This sort of defect wasn't checked systematically, but donors' levels deeper than 0.1 eV were 0.4 eV from measured ones on average, and anion vacancies' 0.6 eV; formation energies were 0.5 eV off for Schottky and Frenkel pairs, nearly all in halides, and a like calculation of neutral oxygen vacancies was 0.8 eV off."}, "notes": ["Charges from +2 to −2 were calculated, in a supercell of 54 atoms whose images lie 9.7 Å apart. There, at one mean-value k-point, away from Γ, VASP relaxed 22 defect structures with PBEsol, and then, with r²SCAN+rVV10, the best at each charge that the defect held. A relaxation stops, often at its first step in the second functional, once it is predicted to gain under 4 meV more in the first or 8 meV in the second, and that gain is counted. One that runs out of steps may have up to 50 meV left. The size correction (after Kumagai and Oba) uses a static permittivity of 6.4 to 15.8 by axis."], "caution": "Some of these results are doubtful; see the notes after them.", "values": {"host_band_gap_eV": 0.99, "stable_charges": [0], "further_charges_may_be_stable": true, "transition_levels": [], "formation_energy_with_fermi_level_at_valence_band_top_eV": {"0": 3.74, "-1": 5.0, "-2": 6.36}, "formation_energy_with_fermi_level_in_mid_gap_eV": 3.74, "growth_for_these_energies": {"favours_the_defect": "most", "chemical_potentials_from_elements_at_0_K_eV": {"Se": 0.0}, "in_equilibrium_with": ["the phases into which the crystal would decompose, in its place", "elemental Se"]}, "opposite_growth": {"chemical_potentials_from_elements_at_0_K_eV": {"Se": -1.13}, "in_equilibrium_with": ["the phases into which the crystal would decompose, in its place", "elemental Mo", "solid MoS₂ from the Materials Project", "solid Mo₃Se₄S₂ from our own calculations"], "adds_to_formation_energy_eV": 1.13}}, "structure": {"cell": {"a": 3.237, "c": 12.766}, "sites": [["Mo", "1a", 0, 0, 0], ["Mo", "1d", "1/3", "2/3", 0.5], ["Se", "2g", 0, 0, 0.3683], ["S", "2h", "1/3", "2/3", 0.1204]], "relaxed_in": "r²SCAN+rVV10", "starting_structure": "a calculated one from the Alexandria database"}, "ground_state": {"method": "r²SCAN+rVV10", "program": "our DFT code", "energy_above_hull_meV_per_atom": 13, "magnetic_order": "none"}, "notes_on_the_results": {"notes": ["Aligned by the mean electrostatic potential, HSE06's valence-band top lies 0.25 eV below r²SCAN+rVV10's, and its conduction-band bottom 0.06 eV above r²SCAN+rVV10's, whose gap is 0.67 eV with the supercell's settings. Unless it is said below, a deep level stays put while those edges move, so its depth changes by that edge's shift.", "No negative state was found to be stable in the gap (though the crossing (0/−1) lies only 0.27 eV inside the conduction band).", "At a charge of 0, it has 1 S at 2.16 Å and 1 Se at 2.35 Å. At a charge of +2, it has 3 S at 2.44 to 2.81 Å and 3 Se at 2.46 to 2.85 Å.", "These energies put the crystal 13 meV per atom above its competing phases of other formulas, which is within the functional's error, so it is taken as level with them, which narrows the chemical potentials' range or fixes them.", "At a charge of +2 the defect can capture an electron from the conduction-band bottom, which frees 0.55 eV. Its luminescence isn't settled, since its level (+2/+1) turns on whether one of its orbitals moves with a band edge, which is in doubt, so these numbers are only for information. The atoms then move, by 6.5 amu^½ Å in mass-weighted distance, and give 0.13 eV to phonons, so the emission peaks at 0.42 eV. By the forces that set off that motion, the phonons' mean energy is 17 meV, and so the Huang–Rhys factor is 7.2. That makes the band 0.11 eV wide at half its height in the cold, and 0.19 eV at 300 K. The two states' parabolas cross 0.35 eV up, which is the classical barrier to capture without light. Any error in HSE06's gap passes into these energies. This capture is at the level (+2/+1), 0.44 eV above the valence-band top and 0.55 eV below the conduction-band bottom. That isn't among the levels above, since the state at a charge of +1 misses being stable by 0.42 eV where it comes nearest. In that state, with one unpaired electron and 64% of the atoms' spin on one Se and two Mo, it has 3 S at 2.37 to 2.77 Å and 3 Se at 2.46 to 2.82 Å.", "At a charge of 0 at least one starting structure didn't settle, or rearranged the whole cell, and is left out.", "The energy at a charge of +2 turns on whether one of its orbitals shifts with a band edge from r²SCAN to HSE06, so neither that nor its levels are settled. Whether a charge more positive than 0 is stable isn't known, since that turns on an energy that this method can't give.", "These numbers aren't settled, and are only for information. With the Fermi level at the valence-band top, the formation energy came out at 3.71 eV at a charge of +2 and 4.15 eV at +1. Counted from the valence-band top, the runs put the level (+2/0) at 0.02 eV.", "At a charge of −1 and −2, where it isn't stable, the last carriers may be the band's own, which only so small a cell holds near the defect. Each charge's spin was chosen at a k-point that splits degenerate levels, and in PBEsol unless another came close there, so a higher one may be the true one. Only its likeliest places were calculated, so a lower one may have been missed. Only the nearest neighbours are listed, so longer bonds may be left out.", "The remaining notes are on the crystal's structure and ground state.", "At its size, the gap in r²SCAN+rVV10 is typically 20 to 40% too narrow, by our tests, and can be under half the real one."]}, "run_times": {"this_property": ["Our DFT code, r²SCAN single point, 2 runs (6 atoms): 5 s (98 k-points) and 7 s (432 k-points) on 4 vCPUs (AMD EPYC).", "Our DFT code, r²SCAN single point with band energies, 3 runs (6 atoms): from 6 s (300 k-points, bands at 13 k-points) to 13 s (300 k-points, bands at 124 k-points) on 4 vCPUs (AMD EPYC), summing to 30 s.", "Our DFT code, HSE06 single point with band energies (6 atoms, 243 k-points, bands at 2 k-points): 40 s on 16 vCPUs (AMD EPYC).", "Our DFT code, HSE06 single point (6 atoms, 243 k-points): 28 s on 16 vCPUs (AMD EPYC).", "Our DFT code, r²SCAN DFPT Γ-point phonons, permittivity and Born charges with their ground state (6 atoms, 300 k-points, further k-points of its own for the field's response): 24 s on 16 vCPUs (AMD EPYC).", "pydefect, finite-size charge corrections, 20 runs: 2 to 3 s each on 4 vCPUs (AMD EPYC), summing to 49 s.", "Its runs, timed or not, include those on the perfect crystal, and any on an element, but not those behind its hull of competing phases."]}}